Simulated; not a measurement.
{"formula": "SrAl4O7", "space_group": "C2/c", "property": "point defect", "of": {"defect": "F on O's site", "site": ["O", "4e", 0, 0.475, 0.25]}, "method": {"name": "r²SCAN supercell at one k-point, searched from several starting structures in PBEsol, corrected for its size, and set against HSE06's band edges", "program": "VASP 6.6.1, with our DFT code for the band edges and the permittivity, and pydefect 0.10.1 for the correction", "known_error": "Twenty donors' levels were 0.15 eV from measured ones on average, but the seven deeper than 0.1 eV were 0.4 off and the worst 1.4; formation energies were 0.5 eV off for Schottky and Frenkel pairs, nearly all in halides, and a like calculation of neutral oxygen vacancies was 0.8 eV off."}, "notes": ["The remaining notes are on the crystal's structure and ground state.", "The gap in r²SCAN is typically 20 to 30% too narrow, by our tests."], "caution": "Some of these results are doubtful; see the notes after them.", "structure": {"cell": {"a": 13.059, "b": 9.03, "c": 5.549, "beta": 106.18}, "sites": [["Sr", "4e", 0, 0.1894, 0.25], ["Al", "8f", 0.1215, 0.4402, 0.7654], ["Al", "8f", 0.1685, 0.0867, 0.7942], ["O", "4e", 0, 0.475, 0.25], ["O", "8f", 0.119, 0.0377, 0.045], ["O", "8f", 0.1249, 0.259, 0.6704], ["O", "8f", 0.1903, 0.445, 0.0971]], "relaxed_in": "r²SCAN", "starting_structure": "a measured one from the Crystallography Open Database"}, "values": {"host_band_gap_eV": 5.55, "stable_charges": [1, -1], "further_charges_may_be_stable": true, "transition_levels": [{"charges": "+1/-1", "above_valence_band_eV": 5.1, "below_conduction_band_eV": 0.45}], "formation_energy_with_fermi_level_at_valence_band_top_eV": {"+1": -2.81, "-1": 7.39}, "formation_energy_with_fermi_level_in_mid_gap_eV": -0.03, "growth_for_these_energies": {"favours_the_defect": "most", "chemical_potentials_from_elements_at_0_K_eV": {"F": -5.72, "O": -5.52}, "in_equilibrium_with": ["the phases into which the crystal would decompose, in its place", "solid SrAl₁₂O₁₉ from the Materials Project", "solid Sr₄Al₁₄O₂₅ from the Materials Project", "solid SrAl₄ from the Materials Project", "solid SrF₂ from the Materials Project"]}}, "ground_state": {"method": "r²SCAN", "program": "our DFT code", "energy_above_hull_meV_per_atom": 13, "magnetic_order": "none"}, "notes_on_the_results": {"notes": ["Charges from +1 to −1 were calculated, in a supercell of 96 atoms whose images lie 10.6 Å apart. There, at one mean-value k-point, away from Γ, VASP relaxed ten defect structures with PBEsol, and then, with r²SCAN, the best at each charge that the defect held. A relaxation stops, often at its first step in the second functional, once it is predicted to gain under 4 meV more in the first or 8 meV in the second, and that gain is counted. One that runs out of steps may have up to 50 meV left. The size correction (after Kumagai and Oba) uses a static permittivity of 5.8 to 9.1 by axis. Of three sites it is on the one that is lowest at a charge of +1, by 0.10 and 0.31 eV in PBEsol. Its other charges were started only there, and on another site its levels may differ. Of the four sites that O has, only three were calculated.", "Aligned by the mean electrostatic potential, HSE06's valence-band top lies 0.84 eV below r²SCAN's, and its conduction-band bottom 0.23 eV above r²SCAN's, whose gap is 4.48 eV with the supercell's settings. Unless it is said below, a deep level stays put while those edges move, so its depth changes by that edge's shift.", "The level (+1/−1) is where those two charges cross, but the charge 0 may be stable between them, since the search for a trapped electron found only one that has at most a quarter of its orbital on any one atom, and whose depth this method can't give. Such a carrier can still be a small polaron that one atom shares with its neighbours. By r²SCAN or r²SCAN+rVV10, with the self-interaction taken out, most that we examined had over two thirds of their orbital on seven atoms. The charge of −1 may not be stable at all, since the state at a charge of 0 may lie lower.", "At a charge of +1, it has 2 Al at 1.84 Å, where O had 2 Al at 1.74 Å and 1 Sr at 2.58 Å (of which 1 Sr is now 2.88 Å away). At a charge of −1, it has 1 Al at 1.86 Å and 1 Sr at 2.27 Å, where O had 2 Al at 1.74 Å and 1 Sr at 2.58 Å (of which 1 Al is now 2.37 Å away), and lies 0.7 Å off the site.", "These energies put the crystal 13 meV per atom above its competing phases of other formulas, which is within the functional's error, so it is taken as level with them, which narrows the chemical potentials' range or fixes them.", "These further numbers aren't settled. A state at a charge of 0 isn't counted, since a carrier might trap itself more deeply. If it is counted, then by r²SCAN's own states, at +1, 0 and −1, the metastable (+1/0) lies 0.25 eV below the conduction-band bottom. At a charge of 0 the search for a trapped electron found one that is bound by 0.93 eV, but only 19% of it lies on its leading atom. The distortion that traps the electron costs 2.83 eV, so that its light would peak at 1.79 eV.", "F₂ and O₂ are taken as no richer than at 1000 K and 1 bar, and all else is at 0 K. With the Fermi level less than 2.81 eV above the valence-band top its energy is below zero, so it would form until it had pushed the Fermi level back.", "Only the nearest neighbours are listed, so longer bonds may be left out. HSE06 often makes so wide a gap too narrow, by a few tenths of an eV or, in the widest, by over 2 eV, so levels may lie further from one edge or both than is given, and one just inside the true gap may be missed. The edges' error also passes into the formation energies of charged states, and of those with a shallow or localised carrier."]}, "run_times": {"this_property": ["Our DFT code, r²SCAN single point (24 atoms, 32 k-points): 7 s on 4 vCPUs (AMD EPYC 9R45).", "Our DFT code, HSE06 single point (24 atoms, 24 k-points): 47 s on 16 vCPUs (AMD EPYC).", "Our DFT code, r²SCAN single point with band energies (24 atoms, 60 k-points, bands at 4 k-points): 12 s on 4 vCPUs (AMD EPYC).", "Our DFT code, r²SCAN DFPT Γ-point phonons, permittivity and Born charges with their ground state (24 atoms, 32 k-points, further k-points of its own for the field's response): 2.1 min on 4 vCPUs (Intel Xeon 6975P-C).", "pydefect, finite-size charge corrections, 12 runs: 2 to 4 s each on 4 vCPUs, summing to 32 s.", "Its runs, timed or not, include those on the perfect crystal, and any on an element, but not those behind its hull of competing phases."]}}